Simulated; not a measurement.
{"formula": "Fe3Al2Si3O12", "space_group": "I-4c2", "property": "the elastic constants, and the bulk, shear and Young's moduli", "method": {"name": "small strains, starting from the crystal as relaxed in PBE+U (U = 3.5 eV on Fe)", "program": "our DFT code", "run_in": "PBE+U", "as_run": ["Our DFT code strained the relaxed crystal, in PBE+U."], "in_general": "The cell is strained slightly along each independent direction, its atoms are relaxed, and the elastic constants are read from the stresses, in the ground state's own method and magnetic order. The moduli are Hill's means for a dense polycrystal at 0 K. They say how a perfect crystal gives at first, and nothing of when it yields or breaks. Our DFT code, VASP or ABINIT gives the forces and stresses, and our own scripts fit the constants to them. Outside our DFT code they also relax the atoms, and they correct VASP's stress for its cutoff."}, "notes": ["Our DFT code strained the relaxed crystal, in PBE+U."], "caution": "Some of these results are doubtful; see the notes after them.", "structure": {"cell": {"a": 11.669, "c": 11.67}, "sites": [["Fe", "4a", 0, 0, 0.25], ["Fe", "4d", 0, 0.5, 0], ["Fe", "16i", 0.125, 0.2479, 0.126], ["Al", "16i", 0.001, 0.2504, 0.8755], ["Si", "4b", 0, 0, 0], ["Si", "4c", 0, 0.5, 0.25], ["Si", "16i", 0.125, 0.2503, 0.6243], ["O", "16i", 0.034, 0.2029, 0.7221], ["O", "16i", 0.0338, 0.2989, 0.5276], ["O", "16i", 0.0471, 0.0973, 0.4085], ["O", "16i", 0.0486, 0.4028, 0.8407], ["O", "16i", 0.1528, 0.2152, 0.9242], ["O", "16i", 0.1527, 0.2832, 0.3282]], "relaxed_in": "PBE+U (U = 3.5 eV on Fe)", "starting_structure": "a measured one from the Crystallography Open Database"}, "values": {"bulk_modulus_in_GPa": null, "shear_modulus_in_GPa": null, "Young's_modulus_in_GPa": null}, "notes_on_the_results": {"notes": ["Stiffness: no reliable result. A strained cell lies 0.3 meV per atom lower than it would if its stress were linear in the strain, so the stresses give no reliable elastic constants. That can happen where a strain lets an open shell's orbitals or spins settle into another state, or where the crystal is near an instability.", "A linear fit to the stresses all the same gives, in GPa, C₁₁ = 273, C₁₂ = 99.8, C₁₃ = 99.5, C₃₃ = 271, C₄₄ = 70.7, C₆₆ = 81.5 (atoms relaxed under strains of about 1%, x along a and y in the plane of a and b). Hill's mean of those gives a bulk modulus of 157 GPa and a shear modulus of 78.8 GPa. These numbers may be far off, and don't count as results."]}, "run_times": {"this_calculation": ["Our DFT code, PBE+U relaxation in a fixed cell for the elastic constants, 5 runs (80 atoms, 3×3×3 k-mesh, spin-polarised): from 2.2 min (5 steps) to 46 min (9 steps) on 16 vCPUs, summing to 84 min."]}}